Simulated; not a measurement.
{"property": "segregation of a dopant, solute or vacancy to a planar fault", "host": "Cu", "host_structure": "fcc", "fault": "intrinsic stacking fault on (1 1 1)", "guest": "Mg on a site of Cu", "series": ["Guests on sites of Cu at the intrinsic stacking fault on (1 1 1) in fcc Cu"], "definition": "A segregation energy is that of the cell with the guest at a site, less that with it at the reference, 11.4 Å from the fault's middle. A negative one means that the fault binds the guest.", "method": "r²SCAN, with plane waves and PAW, in a fixed periodic cell of 132 sites, in which the faults lie 23 Å apart and the guest 8.8 Å from its images. The learned potential PET-MAD, which knows no charge, relaxed 15 starts, with the guest or its neighbours pushed off each site. r²SCAN relaxed every atom, from each ideal site, keeping each start's symmetry. The plane waves faded out smoothly about a cutoff of 450 eV, with Gaussian smearing of 0.2 eV, and energies are taken to zero width. It was relaxed on 4×4×1 k-points, and its energy is on 7×7×2. The DFT code's search for lower electronic states ran on each final structure, on the coarser mesh, and included magnetic ones. PBEsol and RPBE repeated the main sites as single points on r²SCAN's structures, at 360 and 360 eV. The structures were scaled by 0.997 for PBEsol and 1.027 for RPBE, which brings the pure host to that functional's own volume. There is no spin–orbit coupling, and no vibration or temperature. Neighbours are listed out to 3.08 Å, or to 1.22 times the nearest one's distance if that is more.", "known_errors": "No segregation energy has been checked directly. The changes that they imply in an intrinsic fault's energy missed their check against four measured alloys of Cu and Ag, with 5 to 10% of solute: all fell, as measured, but the median error was 75% (8 mJ/m²), and the three of Cu fell too far. Wider or longer cells, or denser k-meshes, moved the energies of ten substitutional solutes in nonmagnetic elemental metals by 0.005 eV (5%) on average, and at most by 0.02. Larger cells weren't tried in compounds. A search with three times the starts and no symmetry changed one of 13 cases drawn at random, none of them an interstitial, by over 0.01 eV. That was Ni in TiN, by 0.06, which can leave its site in several directions. A metal's expansion is an estimate, corrected by the finer mesh's stress and a guessed stiffness, and can differ by 0.05 Å from its relaxed structure's.", "segregation_energy_on_the_site_nearest_the_fault's_middle_eV": {"r2SCAN": -0.045, "PBEsol": -0.045, "RPBE": -0.036}, "agreement": "The methods agree on the sign. They span 0.009, or 21% of their mean size.", "sites": [{"height_ang": -1.04, "segregation_energy_eV": {"r2SCAN": -0.045, "PBEsol": -0.045, "RPBE": -0.036}, "r2SCAN": {"without_the_guest": {"stacking": "hexagonal", "neighbours_ang": "9 Cu at 2.529, 3 Cu at 2.535", "bader_charge_e": 0.0}, "neighbours_ang": "6 Cu at 2.576, 6 Cu at 2.590", "move_off_the_site_ang": 0.0, "bader_charge_e": 1.59, "segregation_on_the_coarser_mesh_eV": -0.042}}, {"height_ang": -3.1, "segregation_energy_eV": {"r2SCAN": -0.012, "PBEsol": -0.012, "RPBE": -0.009}, "r2SCAN": {"without_the_guest": {"stacking": "cubic", "neighbours_ang": "12 Cu at 2.528", "bader_charge_e": 0.0}, "neighbours_ang": "6 Cu at 2.575, 6 Cu at 2.587", "move_off_the_site_ang": 0.0, "bader_charge_e": 1.59, "segregation_on_the_coarser_mesh_eV": -0.015}}, {"height_ang": -5.17, "segregation_energy_eV": {"r2SCAN": 0.001}, "r2SCAN": {"without_the_guest": {"stacking": "cubic", "neighbours_ang": "12 Cu at 2.528", "bader_charge_e": 0.0}, "neighbours_ang": "6 Cu at 2.574, 6 Cu at 2.587", "move_off_the_site_ang": 0.0, "bader_charge_e": 1.59, "segregation_on_the_coarser_mesh_eV": 0.0}}, {"height_ang": -9.3, "segregation_energy_eV": {"r2SCAN": 0.0}, "r2SCAN": {"without_the_guest": {"stacking": "cubic", "neighbours_ang": "12 Cu at 2.528", "bader_charge_e": 0.0}, "neighbours_ang": "6 Cu at 2.574, 6 Cu at 2.588", "move_off_the_site_ang": 0.0, "bader_charge_e": 1.59, "segregation_on_the_coarser_mesh_eV": -0.001}}, {"height_ang": 11.36, "role": "the reference", "stands_at_eV": 0.0, "r2SCAN": {"without_the_guest": {"stacking": "cubic", "neighbours_ang": "12 Cu at 2.528", "bader_charge_e": 0.0}, "neighbours_ang": "6 Cu at 2.574, 6 Cu at 2.588", "move_off_the_site_ang": 0.0, "bader_charge_e": 1.59}}], "change_in_the_fault's_energy_for_each_percent_of_those_sites_mJ_per_m2": {"about": "It's an estimate for dilute guests spread at random, with no segregation. One part sums the energies on the 6 atomic planes of Cu nearest the fault, and is uncertain by about 0.9, from the reference alone. The other is from the fault's own stress, as each per cent changes the lattice by +0.158%, taken as alike along all axes.", "r2SCAN": -2.7, "its_parts": {"from_the_sites": -3.2, "from_the_lattice": 0.5}}, "relaxation_volume_at_the_reference_from_the_cell's_pressure_r2SCAN_ang3": 5.4, "clean_fault_r2SCAN": {"energy_mJ_per_m2": 50.4, "expansion_along_the_normal_ang": 0.01, "volume_for_each_site_ang3": 11.43}, "perfect_crystal_r2SCAN": {"space_group": "Fm-3m (225)", "unstrained_cell_to_which_the_indices_refer": {"a_ang": 3.576, "b_ang": 3.576, "c_ang": 3.576, "alpha": 90.0, "beta": 90.0, "gamma": 90.0}, "bulk_modulus_at_fixed_shape_and_sites_GPa": 162}, "structures_r2SCAN": {"about": "The atoms are those nearest the guest, in Å from it, with z along the fault's normal.", "cell_ang": [[7.585, -4.379, 0.0], [0.0, 8.759, 0.0], [0.0, 0.0, 22.719]], "at_a_height_of_-1.04_ang": ["Mg 0.000 0.000 0.000", "Cu 1.297 2.225 -0.006", "Cu 2.576 0.011 -0.006", "Cu -1.279 -2.236 -0.006", "Cu 1.279 -2.236 -0.006", "Cu -2.576 0.011 -0.006", "Cu -1.297 2.225 -0.006", "Cu 1.293 0.746 2.114", "Cu 0.000 -1.493 2.114", "Cu -1.293 0.746 2.114", "Cu 1.290 0.745 -2.121", "Cu 0.000 -1.489 -2.121", "Cu -1.290 0.745 -2.121", "Cu -2.513 -1.451 2.068", "Cu 2.513 -1.451 2.068", "Cu 0.000 2.901 2.068", "Cu -2.512 -1.450 -2.071", "Cu 2.512 -1.450 -2.071", "Cu 0.000 2.901 -2.071", "Cu 0.000 0.000 4.151", "Cu -3.786 -2.186 -0.005", "Cu 0.000 4.371 -0.005", "Cu 3.786 -2.186 -0.005", "Cu 1.263 -3.664 2.079", "Cu -2.541 2.926 2.079", "Cu 1.261 -3.665 -2.083", "Cu -2.543 2.924 -2.083", "Cu -1.264 -0.730 -4.158", "Cu 0.000 1.460 -4.158", "Cu 1.264 -0.730 -4.158"], "at_the_reference": ["Mg 0.000 0.000 0.000", "Cu 1.287 2.229 0.000", "Cu 2.574 0.000 0.000", "Cu -1.287 -2.229 0.000", "Cu 1.287 -2.229 0.000", "Cu -2.574 0.000 0.000", "Cu -1.287 2.229 0.000", "Cu 1.291 0.745 -2.116", "Cu -1.291 -0.745 2.116", "Cu 1.291 -0.745 2.116", "Cu 0.000 -1.490 -2.116", "Cu 0.000 1.490 2.116", "Cu -1.291 0.745 -2.116", "Cu 2.514 1.452 2.064", "Cu -2.514 -1.452 -2.064", "Cu 0.000 -2.903 2.064", "Cu 2.514 -1.452 -2.064", "Cu -2.514 1.452 2.064", "Cu 0.000 2.903 -2.064", "Cu 3.793 2.190 0.000", "Cu 0.000 4.379 0.000", "Cu 3.793 -2.190 0.000", "Cu 2.542 -2.924 2.074", "Cu 1.262 -3.663 -2.074", "Cu -1.262 3.663 2.074", "Cu -2.542 2.924 -2.074", "Cu 1.264 0.730 4.152", "Cu -1.264 -0.730 -4.152", "Cu 0.000 -1.460 4.152", "Cu 1.264 -0.730 -4.152"]}, "run_times": ["r²SCAN relaxation of the perfect crystal, in the DFT code (1 atoms): 12 s on 8 vCPUs (AMD EPYC).", "r²SCAN relaxation of a fault, with single points of it and of the perfect crystal, in the DFT code (11 atoms): 221 s on 16 vCPUs (AMD EPYC).", "a search of a guest's sites and forms on the learned potential PET-MAD (132 atoms): 76 s on 16 vCPUs (AMD EPYC).", "r²SCAN runs of the wide cell without a guest, in the DFT code, 2 runs (132 atoms): 41 to 160 s each on 16 vCPUs (AMD EPYC).", "r²SCAN relaxation and single point of a guest at one site, in the DFT code, 5 runs (132 atoms): 795 to 1,346 s each on 16 vCPUs (AMD EPYC).", "PBEsol search for the perfect crystal's volume, in the DFT code (1 atoms): 4 s on 8 vCPUs (AMD EPYC).", "PBEsol single points on r²SCAN's structures, in the DFT code, 3 runs (132 atoms): 244 to 482 s each on 16 vCPUs (AMD EPYC).", "RPBE search for the perfect crystal's volume, in the DFT code (1 atoms): 6 s on 8 vCPUs (AMD EPYC).", "RPBE single points on r²SCAN's structures, in the DFT code, 3 runs (132 atoms): 229 to 588 s each on 16 vCPUs (AMD EPYC)."]}